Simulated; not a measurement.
{"formula": "ZnBeGe2N4", "space_group": "I-4", "property": "point defect", "of": {"defect": "O on N's site"}, "method": {"name": "HSE06 supercell at one k-point, with the atoms held where r²SCAN left them after a search in PBEsol, and corrected for its size", "program": "VASP 6.6.1, with our DFT code for the band gap and the permittivities, and pydefect 0.10.1 for the correction"}, "notes": ["Charges from +1 to −1 were calculated, in a supercell of 80 atoms whose images lie 9.7 Å apart. There, at one mean-value k-point, away from Γ, VASP relaxed eleven defect structures with PBEsol, and then, with r²SCAN, the best at each charge that the defect held. A relaxation stops, often at its first step in the second functional, once it is predicted to gain under 4 meV more in the first or 8 meV in the second, and that gain is counted. One that runs out of steps may have up to 50 meV left. The size correction (after Kumagai and Oba) uses a static permittivity of 9.7 to 9.8 by axis.", "Only the nearest neighbours are listed, so longer bonds may be left out.", "The remaining notes are on the crystal's structure and ground state.", "The gap in r²SCAN is typically 20 to 30% too narrow, by our tests."], "caution": "Some of these results are doubtful; see the notes after them.", "structure": {"cell": {"a": 4.352, "c": 8.648}, "sites": [["Zn", "2a", 0, 0, 0], ["Be", "2c", 0, 0.5, 0.25], ["Ge", "2b", 0, 0, 0.5], ["Ge", "2d", 0, 0.5, 0.75], ["N", "8g", 0.2286, 0.2429, 0.3658]], "relaxed_in": "r²SCAN", "starting_structure": "a calculated one from the Open Quantum Materials Database"}, "values": {"host_band_gap_eV": 3.83, "stable_charges": [1, -1], "transition_levels": [{"charges": "+1/-1", "above_valence_band_eV": 3.25, "below_conduction_band_eV": 0.57}]}, "ground_state": {"method": "r²SCAN", "program": "our DFT code", "energy_above_hull_meV_per_atom": 38, "magnetic_order": "none"}, "notes_on_the_results": {"notes": ["VASP then ran HSE06 on four of the defect's structures and on the perfect cell, with the atoms held. Those are the states that were stable in r²SCAN or might become so, and the hybrid hasn't tested any other charge. The valence-band top is the perfect cell's highest level, moved by r²SCAN's step from its k-point to the true top, and the gap of 3.8 eV is HSE06's by our DFT code.", "As the Fermi level rises through the gap, the defect's charge goes from +1 to −1. (+1/−1) lies 3.25 eV above the valence-band top and 0.57 eV below the conduction-band bottom. It takes more than one electron at once (negative U), and there the charge 0 lies 0.20 eV higher.", "Counting from the valence-band top, the study from r²SCAN's energies, in the same gap, has (+1/0) at 3.15 eV; (0/−1) at 3.29 eV. That study's energy at a charge of 0 isn't plain r²SCAN's, whose self-interaction tends to spread a carrier. The trapped electron's energy is taken from its orbital, as calculated in the same structure without that carrier. Not all of that study's levels are settled.", "At a charge of +1, it has 1 Be at 1.87 Å, 2 Ge at 1.92 to 1.95 Å and 1 Zn at 2.12 Å, where N had 1 Be at 1.80 Å, 2 Ge at 1.87 Å and 1 Zn at 2.00 Å. At a charge of −1, it has 1 Be at 1.57 Å, 1 Ge at 1.86 Å and 1 Zn at 1.95 Å, where N had 1 Be at 1.80 Å, 2 Ge at 1.87 Å and 1 Zn at 2.00 Å (of which 1 Ge is now 2.56 Å away), and lies 0.7 Å off the site.", "With self-interaction taken out, the study in r²SCAN traps an electron 0.67 eV from the conduction-band bottom, at a charge of 0. Methods can differ by half an eV or more on such a carrier, even on one structure.", "HSE06 often makes so wide a gap too narrow, by a few tenths of an eV or, in the widest, by over 2 eV, so levels may lie further from one edge or both than is given, and one just inside the true gap may be missed."], "on_the_method": {"known_error": "Twenty donors' levels were 0.13 eV from measured ones on average, but the eight deeper than 0.1 eV were 0.3 off and the worst 1.2."}}, "run_times": {"this_property": ["Our DFT code, r²SCAN single point (8 atoms, 128 k-points): 4 s on 4 vCPUs (AMD EPYC 9R45).", "Our DFT code, HSE06 single point (8 atoms, 128 k-points): 15 s on 16 vCPUs (AMD EPYC).", "Our DFT code, r²SCAN single point with band energies (8 atoms, 245 k-points, bands at 4 k-points): 8 s on 4 vCPUs (AMD EPYC).", "Our DFT code, r²SCAN DFPT Γ-point phonons, permittivity and Born charges with their ground state (8 atoms, 6×6×6 k-mesh, further k-points of its own for the field's response): 18 s on 16 vCPUs (AMD EPYC).", "pydefect, finite-size charge corrections, 17 runs: 2 to 3 s each on 4 vCPUs (AMD EPYC), summing to 38 s.", "Its runs, timed or not, include those on the perfect crystal, and the semilocal search for the defect's structures."]}}